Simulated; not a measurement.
{"formula": "SrCo2Al9", "space_group": "P6/mmm", "property": "surface energy and work function", "of": {"face": "(1 0 -1 0)", "terminations": ["2 Al, with Co at 0.80 Å beneath it as cut", "SrAl, with 2 Al at 1.46 Å beneath it as cut"]}, "method": {"name": "r²SCAN on a slab", "program": "dft", "known_error": "In our r²SCAN tests, work functions were 0.2 eV too low on average and up to 0.7 (37 faces of 16 crystals), and five elements' mean surface energies within 21% of measurement; compounds' are untested."}, "notes": ["The slab has no spin, so any moment that Co would take up at the face is left out.", "The surface stress is rough: in our test on one face of a metal, it went from 0.8 to 1.9 N/m with the mesh and the thickness.", "The cut breaks 19.6 Al–Al (2.81 to 2.93 Å), 19.6 Sr–Al (3.52 Å) and 3.3 Co–Al (2.27 Å) bonds per nm², for the two new faces together.", "The slab's two sides differ, so its energy and stress are their means, and any pair of numbers is in the order of the terminations.", "The slab is bare and stoichiometric. A learned potential (PET-OMat) chose its cut and starting positions, from which r²SCAN relaxed it, with its middle held. A reconstruction may have been missed, and no other thickness was tried."], "values": {"mean_surface_energy_J_per_m2": 1.39, "work_function_eV": [4.14, 3.68], "mean_tensile_surface_stress_averaged_over_directions_N_per_m": 0.8, "outer_atoms_move_out_from_slab_middle_A": [{"Al": -0.15}, {"Sr": -0.34, "Al": 0.1}]}, "structure": {"cell": {"a": 7.85, "c": 3.899}, "sites": [["Sr", "1a", 0, 0, 0], ["Co", "2c", "1/3", "2/3", 0], ["Al", "3f", 0.5, 0, 0], ["Al", "6m", 0.2152, 0.4304, 0.5]], "relaxed_in": "r²SCAN", "starting_structure": "a calculated one from the Materials Project", "slab": {"atoms": 24, "thickness_A": 13.6, "surface_cell": {"a": 3.9, "b": 7.85, "gamma": 90.0}}}, "ground_state": {"method": "r²SCAN", "program": "dft", "energy_above_hull_meV_per_atom": 0, "magnetic_order": "none"}, "notes_on_the_results": {"notes": ["Another cut of this face gives 1.47 J/m²."]}, "run_times": {"this_property": ["The learned potential PET-OMat, first guess at the structure, which DFT may not use (12 atoms): 5 s on 4 vCPUs (AMD EPYC).", "The learned potential PET-OMat, screening and relaxations of candidate slabs, 3 runs (at most 112 atoms): from 36 s (1 face) to 2.3 min (9 faces) on 16 vCPUs, summing to 3.6 min.", "r²SCAN relaxation in a fixed cell (24 atoms, 50 k-points, cell with vacuum, 5 steps): 89 s on 4 vCPUs (Intel Xeon 6975P-C).", "r²SCAN relaxation in a fixed cell, 4 runs (cell with vacuum, 5 steps): from 14 s (36 atoms, 25 k-points) to 1.7 min (48 atoms, 30 k-points) on 16 vCPUs, summing to 3.5 min.", "r²SCAN single point, 6 runs: from 11 s (12 atoms, 833 k-points) to 7.3 min (48 atoms, 56 k-points, cell with vacuum) on 4 vCPUs, summing to 12 min.", "r²SCAN single point, 3 runs (36 atoms, cell with vacuum): from 26 s (49 k-points) to 92 s (56 k-points) on 16 vCPUs (Intel Xeon), summing to 2.8 min.", "Together these used 3.6 vCPU-hours.", "These runs were for 5 cuts of its faces together."]}}